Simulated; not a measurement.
{"formula": "Mo4GaAlC2", "space_group": "P-6m2", "property": "plasma frequency and Fermi velocity", "method": {"name": "r²SCAN", "program": "The DFT code and BoltzTraP2 26.3.1", "known_error": "In our tests on 28 metals, its plasma frequencies missed the measured ones by 13% in the median and were mostly too high, most of all in the magnets Fe and FeSn, at 1.7 and 2.6 times the measured."}, "notes": ["BoltzTraP2 interpolated the bands from 2648 irreducible k-points. The sums over the Fermi surface are at 300 K, without spin–orbit coupling. The plasma frequency is Drude's, unscreened. All electrons are taken to have one mean free path λ, which isn't calculated. Correlations that make electrons heavier are left out."], "values": {"plasma_frequency_eV": 4.91, "rms_fermi_velocity_1e5_m_per_s": 4.74, "resistivity_times_mean_free_path_1e-16_ohm_m2": 10.3, "lowest_plasma_frequency_eV": 2.53, "highest_plasma_frequency_eV": 5.75, "resistivity_times_mean_free_path_along_best_axis_1e-16_ohm_m2": 7.75, "resistivity_times_mean_free_path_along_worst_axis_1e-16_ohm_m2": 30.7}, "structure": {"cell": {"a": 3.033, "c": 13.285}, "sites": [["Mo", "2g", 0, 0, 0.3376], ["Mo", "2h", "1/3", "2/3", 0.1595], ["Ga", "1a", 0, 0, 0], ["Al", "1d", "1/3", "2/3", 0.5], ["C", "2i", "2/3", "1/3", 0.2486]], "relaxed_in": "r²SCAN", "starting_structure": "a calculated one, made by putting other elements into a structure from the Materials Project or the Crystallography Open Database and relaxing it with the learned potential PET-OMat"}, "ground_state": {"method": "r²SCAN", "program": "dft", "energy_above_hull_meV_per_atom": 58, "magnetic_order": "none"}, "notes_on_the_results": {"notes": ["The plasma frequency is 5.75 eV in the ab plane and 2.53 along c, with a root mean square of 4.91. On their own k-mesh, these sums have 0.54 states per eV and atom at the Fermi level.", "The resistivity times λ is 7.75 × 10⁻¹⁶ Ω m² in the ab plane and 30.7 along c, with a harmonic mean of 10.3."]}, "run_times": {"this_property": ["r²SCAN single point with band energies, 2 runs (8 atoms, 507 k-points): 12 s (bands at 81 k-points) and 15 s (bands at 156 k-points) on 4 vCPUs (AMD EPYC).", "r²SCAN single point with band energies, 8 runs (8 atoms, 507 k-points): from 9 s (bands at 364 k-points) to 24 s (bands at 1,324 k-points) on 16 vCPUs (AMD EPYC), summing to 2.0 min.", "BoltzTraP2, band interpolation and Boltzmann transport, 5 runs (8 atoms, 6 bands): from 7 s (364 irreducible k-points) to 62 s (2,648 irreducible k-points) on 4 vCPUs (Intel Xeon), summing to 98 s.", "Together these used 40 vCPU-minutes."]}}